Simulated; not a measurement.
{"formula": "CrSeS", "space_group": "P-3m1", "property": "orbital make-up of the electronic states", "method": {"name": "r²SCAN+rVV10, with Löwdin's projections of the states", "program": "our DFT code", "known_error": "In our tests on 61 crystals, our DFT code and VASP agreed within 0.05 eV on a centre and 1 point on a share nine times in ten, but another choice of orbitals often changes a share by 10 to 60% of itself, and typically moves a centre by 0.1 eV, or by 0.3 for an early metal's d and 0.7 for a metal's p."}, "notes": ["Our DFT code projects the states on free atoms' orbitals, made orthogonal by Löwdin's method, and our own script averages over energy, so counts and shares are approximate.", "A shell's centre is the mean energy of the middle 80% of its filled states, over all its element's atoms, and its marks are the means around their 10% and 90% points. Its count includes its share of the bonds, so a formally empty shell has one too.", "Energies are from the valence-band top, and states are counted down to −17 eV. A shell may have gaps between its marks, so its centre is a mean and needn't be a level. Weight in a distant band can pull a mark far out, and the centre too.", "The shares of the highest filled and the lowest empty state are means over any states that are degenerate with them. Those within 0.3 eV can differ, since a flatter band nearby can outweigh that state.", "The rest of the states lies in shells that aren't named, such as most elements' outer s, or in no orbital, as between the atoms. Most metals' empty p shells aren't projected on, so their neighbours' counts and shares take in part of that weight.", "These states are calculated without spin–orbit coupling, which would split Se 4p.", "The remaining notes are on the crystal's structure and ground state.", "Without a U, the gap in r²SCAN+rVV10 of a compound with moments on an open d shell can be several times too narrow.", "r²SCAN+rVV10 can choose the wrong magnetic order, or give one to a crystal that really has none."], "caution": "The crystal's structure or ground state is in some doubt; see the notes after the results.", "values": {"filled_shells": {"Cr 3d": {"electrons_per_atom": 5.0, "centre_eV": -2.3, "lower_mark_eV": -6.1, "upper_mark_eV": -0.5}, "Se 4p": {"electrons_per_atom": 4.3, "centre_eV": -3.09, "lower_mark_eV": -5.5, "upper_mark_eV": -1.0}, "S 3p": {"electrons_per_atom": 4.4, "centre_eV": -3.12, "lower_mark_eV": -5.3, "upper_mark_eV": -0.9}}, "shares_within_0.3_eV_of_the_valence_band_top_percent": {"Cr 3d": 52, "S 3p": 26, "Se 4p": 18, "the rest": 4}, "shares_within_0.3_eV_of_the_conduction_band_bottom_percent": {"Cr 3d": 56, "Se 4p": 23, "S 3p": 17, "the rest": 4}, "shares_of_the_highest_filled_state_percent": {"S 3p": 46, "Cr 3d": 32, "Se 4p": 19, "the rest": 3}, "shares_of_the_lowest_empty_state_percent": {"Cr 3d": 57, "Se 4p": 23, "S 3p": 16, "the rest": 4}}, "structure": {"cell": {"a": 3.214, "c": 12.527}, "sites": [["Cr", "2c", 0, 0, 0.2341], ["Se", "2d", "1/3", "2/3", 0.3635], ["S", "2d", "1/3", "2/3", 0.1224]], "relaxed_in": "r²SCAN+rVV10", "starting_structure": "a calculated one from the Open Quantum Materials Database"}, "ground_state": {"method": "r²SCAN+rVV10", "program": "our DFT code", "energy_above_hull_meV_per_atom": 205, "magnetic_order": "antiferromagnetic", "kind_of_order_is_decided_in_this_method": false}, "notes_on_the_results": {"notes": ["The remaining notes are on the crystal's structure and ground state.", "The magnetic order is undecided, since the states that were compared may fill their orbitals differently.", "In its magnetic order, a distortion strains the crystal by up to 0.7% and shifts atoms by up to 0.02 Å, which is averaged out in the structure that is given."]}, "run_times": {"this_property": ["Our DFT code, r²SCAN+rVV10 single point with density of states (24 atoms, 150 k-points, 810-point k-mesh for the density of states, spin-polarised): 6.8 min on 16 vCPUs (AMD EPYC)."]}}